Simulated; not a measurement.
{"series": "A radical breaks one of a surface atom's bonds (the etchant: X; the surface: Si(110), with one H on each top Si atom; the site: 1; the bond: to *Si (a back bond); the atom's end groups: X₃; the atom's bonds to the solid: 1; the atom that the radical attacks: the reacting one; the earlier steps: 2 × HX)", "what_changes": "the halogen X", "about": "These values are gathered from the members' own records, and the series may have further members that aren't given here. A pair of members is compared in the methods that have both. The methods disagree on it if two put it in opposite orders, each by more than any stated margin, and it's otherwise too close to tell if one is within that margin. Signs are counted likewise. A percentage is null where the mean size is within the margin. Agreement between methods doesn't show that they're right.", "quantities": [{"quantity": "the reaction energy, in eV", "methods_and_checks": [{"for": ["F"], "about": "Plane-wave PAW DFT on slabs in the DFT code, with no zero-point terms. A learned potential proposed the structures, r²SCAN+rVV10 converged them, and any other method is a single point on those. For five abstractions of H from silanes and germane by H or Br atoms in the gas, whose measured activation energies are 0.03 to 0.22 eV, r²SCAN+rVV10 and HSE06-D3(BJ) gave no barrier, and CCSD(T) on r²SCAN+rVV10's paths was 67% too low, so all missed our mark. The highest step of one atom's removal didn't predict the measured activation energies of eight whole etches of Si and SiO₂, and missed our mark. Three of those, all by halogens or their atoms, had a stage for which no path to a stable product was found, and the other five were off by 0.8 eV on average (about 80%). RPBE has no dispersion term, so can put a state that dispersion binds, as it does a large adsorbed molecule, far too high. The methods' agreement is therefore also counted without it."}, {"for": ["Cl"], "about": "Plane-wave PAW DFT on slabs in the DFT code, with no zero-point terms. A learned potential proposed the structures, r²SCAN+rVV10 converged them, and any other method is a single point on those. For five abstractions of H from silanes and germane by H or Br atoms in the gas, whose measured activation energies are 0.03 to 0.22 eV, r²SCAN+rVV10 and HSE06-D3(BJ) gave no barrier, and CCSD(T) on r²SCAN+rVV10's paths was 67% too low, so all missed our mark. The highest step of one atom's removal didn't predict the measured activation energies of eight whole etches of Si and SiO₂, and missed our mark. Three of those, all by halogens or their atoms, had a stage for which no path to a stable product was found, and the other five were off by 0.8 eV on average (about 80%). RPBE has no dispersion term, so can put a state that dispersion binds, as it does a large adsorbed molecule, far too high. The methods' agreement is therefore also counted without it. A value “on a cluster” is a hybrid's on the slab, corrected to the named method on a cluster that is cut from it, and so isn't independent of that hybrid's."}], "members": [{"member": "F", "note": "Its own record lists a doubt. Earlier steps left its group in a pit, and the value includes the relief of any strain there.", "r²SCAN+rVV10": -5.24, "HSE06-D3(BJ)": -5.03, "rev-vdW-DF2": -5.39, "RPBE": -6.06}, {"member": "Cl", "note": "Its own record lists a doubt. Earlier steps left its group in a pit, and the value includes the relief of any strain there.", "r²SCAN+rVV10": -4.4, "CCSD(T) on a cluster": -4.17, "HSE06-D3(BJ)": -4.0, "rev-vdW-DF2": -4.23, "RPBE": -5.43, "ωB97M-V on a cluster": -4.23}], "agreement": {"margin": 0.03, "all methods but RPBE and CCSD(T) on a cluster and ωB97M-V on a cluster": {"on_each_member's_sign": {"agree": 2, "disagree": 0}, "on_each_pair's_order": {"agree": 1, "disagree": 0}}, "all methods": {"on_each_member's_sign": {"agree": 2, "disagree": 0}, "on_each_pair's_order": {"agree": 1, "disagree": 0}}, "HSE06-D3(BJ) against r²SCAN+rVV10": {"on_each_member's_sign": {"agree": 2, "disagree": 0}, "on_each_pair's_order": {"agree": 1, "disagree": 0}, "mean_difference": 0.305, "mean_absolute_difference_as_percent_of_the_mean_size": 6.3, "mean_absolute_difference_in_changes_between_members_as_percent_of_their_mean_size": 22.6}, "rev-vdW-DF2 against r²SCAN+rVV10": {"on_each_member's_sign": {"agree": 2, "disagree": 0}, "on_each_pair's_order": {"agree": 1, "disagree": 0}, "mean_difference": 0.01, "mean_absolute_difference_as_percent_of_the_mean_size": 3.3, "mean_absolute_difference_in_changes_between_members_as_percent_of_their_mean_size": 38.1}, "RPBE against r²SCAN+rVV10": {"on_each_member's_sign": {"agree": 2, "disagree": 0}, "on_each_pair's_order": {"agree": 1, "disagree": 0}, "mean_difference": -0.925, "mean_absolute_difference_as_percent_of_the_mean_size": 19.2, "mean_absolute_difference_in_changes_between_members_as_percent_of_their_mean_size": 25.0}}}]}